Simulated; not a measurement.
{"formula": "Tl2SrSiO4", "space_group": "Pmn2_1", "property": "band gap", "method": {"name": "HSE06, without phonons or spin–orbit coupling, but for the values that name the coupling", "program": "dft", "known_error": "In our tests on 150 semiconductors to which it gave 1 to 4 eV, HSE06 missed the measured gap by 0.3 eV on average, and was up to about 1 eV too narrow in ionic ones."}, "notes": ["HSE06's band edges were sought on its k-mesh, at points where the ground state's bands lie at or near their edges, and where its own levels pointed to a narrower gap. So a place that symmetry doesn't fix is usually taken from those bands, and is only rough.", "The change that spin–orbit coupling makes to the gap is from HSE06 made self-consistent with it.", "In our tests on 16 gaps under 4 eV, HSE06 with the coupling was 0.2 eV narrower than measured on average, and it can be 1 eV narrower in an ionic crystal.", "Coordinates of k are in the reciprocal axes of the conventional cell."], "values": {"band_gap_eV": 1.7, "gap_type": "indirect", "valence_top_at": "zone-boundary point k = (0, 0.5, 0)", "conduction_bottom_at": "Γ", "least_direct_gap_eV": 1.9, "least_direct_gap_at": "near k = (0, 0.17, 0)", "band_gap_with_spin_orbit_eV": 1.64, "least_direct_gap_with_spin_orbit_eV": 1.84}, "structure": {"cell": {"a": 7.19, "b": 7.802, "c": 5.378}, "sites": [["Tl", "4b", 0.2517, 0.1619, 0], ["Sr", "2a", 0, 0.3981, 0.4928], ["Si", "2a", 0, 0.6098, 0.9974], ["O", "2a", 0, 0.3963, 0.0142], ["O", "2a", 0, 0.6649, 0.703], ["O", "4b", 0.1879, 0.6747, 0.1364]], "relaxed_in": "r²SCAN+rVV10", "starting_structure": "a calculated one from the Alexandria database"}, "ground_state": {"method": "r²SCAN+rVV10", "program": "dft", "energy_above_hull_meV_per_atom": 89, "band_gap_eV": 1.27, "band_gap_with_spin_orbit_eV": 1.22, "magnetic_order": "none"}, "run_times": {"this_property": ["HSE06 single point with band energies, 2 runs (16 atoms, bands at 2 k-points): 33 s (54 k-points) and 34 s (3×3×3 k-mesh) on 16 vCPUs (Intel Xeon).", "HSE06+SOC single point with band energies (16 atoms, 3×3×3 k-mesh, bands at 2 k-points): 2.8 min on 32 vCPUs (Intel Xeon).", "Together these used 1.8 vCPU-hours."]}}